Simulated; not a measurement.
{"formula": "Nb6CP2", "space_group": "C2/m", "property": "electric field gradients and quadrupole couplings", "method": {"name": "r²SCAN", "program": "dft", "known_error": "In our tests on 74 crystals, 83 quadrupole couplings of various elements lay typically 10% from the measured ones, and within 25% four times in five, though small ones can be far off."}, "notes": ["The gradients are for atoms at rest. Vzz is the tensor's principal value of largest size. A coupling is the size of eQVzz/h, for the isotope's tabulated quadrupole moment Q (Stone, IAEA, INDC(NDS)-0833, 2021). A site's number counts its element's sites in the structure's order."], "caution": "Some of these results are doubtful; see the notes after them.", "structure": {"cell": {"a": 10.448, "b": 3.349, "c": 7.817, "beta": 91.39}, "sites": [["Nb", "4i", 0.0476, 0, 0.7274], ["Nb", "4i", 0.3524, 0, 0.5664], ["Nb", "4i", 0.3664, 0, 0.9496], ["C", "2a", 0, 0, 0], ["P", "4i", 0.2623, 0, 0.2481]], "relaxed_in": "r²SCAN", "starting_structure": "a calculated one from the Alexandria database"}, "values": {"sites": {"Nb1": {"Vzz_1e21_V_per_m2": 7.72, "asymmetry": 0.86, "Vzz_axis": "at 84° to its shortest bond (to C)", "isotope": "93Nb", "quadrupole_coupling_size_MHz": 59.7, "highest_NQR_line_MHz": 9.33}, "Nb2": {"Vzz_1e21_V_per_m2": -1.73, "asymmetry": 0.05, "Vzz_axis": "at 89° to its shortest bond (to P)", "isotope": "93Nb", "quadrupole_coupling_size_MHz": 13.4, "highest_NQR_line_MHz": 2.23}, "Nb3": {"Vzz_1e21_V_per_m2": -3.26, "asymmetry": 0.36, "Vzz_axis": "at 60° to its shortest bond (to C)", "isotope": "93Nb", "quadrupole_coupling_size_MHz": 25.2, "highest_NQR_line_MHz": 4.16}, "C": {"Vzz_1e21_V_per_m2": 0.24, "asymmetry": 0.63}, "P": {"Vzz_1e21_V_per_m2": 1.53, "asymmetry": 0.14}}}, "ground_state": {"method": "r²SCAN", "program": "dft", "energy_above_hull_meV_per_atom": 14, "magnetic_order": "none"}, "notes_on_the_results": {"notes": ["By Löwdin's projections, Nb1's d orbitals hold 4.23 electrons, and dxy + dx²−y² − (dxz + dyz)/2 − dz² is +0.05, with z along the axis of Vzz; Nb2's d orbitals hold 4.39 electrons, and dxy + dx²−y² − (dxz + dyz)/2 − dz² is −0.05, with z along the axis of Vzz; Nb3's d orbitals hold 4.27 electrons, and dxy + dx²−y² − (dxz + dyz)/2 − dz² is −0.12, with z along the axis of Vzz. These counts move charge from anions to cations, so they compare only between sites with like neighbours, and to about 0.03 electron. A positive imbalance makes Vzz more positive, but uneven p orbitals, which aren't counted, often outweigh it.", "At C and P, a coarser mesh of k-points may change the gradient by up to a quarter, or by 0.04 × 10²¹ V/m² where it is small.", "Where the asymmetry is near 1, Vzz's sign and axis say little."]}, "run_times": {"this_property": ["r²SCAN single point with electric field gradients, 2 runs (9 atoms): 19 s (1,440 k-points) and 26 s (2,880 k-points) on 16 vCPUs (AMD EPYC).", "r²SCAN single point (9 atoms, 750 k-points): 13 s on 16 vCPUs (AMD EPYC).", "Together these used 15 vCPU-minutes."]}}